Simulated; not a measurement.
{"formula": "YHBrCl", "space_group": "R3m", "property": "Bader charges", "method": {"name": "r²SCAN+rVV10, with Bader's analysis of the density", "program": "our DFT code", "known_error": "In our tests on over 100 crystals, our DFT code's and VASP's mean charges of an element differed by 0.01 e in the median, and by about 0.3 e at most, in perchlorates, where our DFT code's match a calculation with all the electrons."}, "notes": ["A Bader charge is not an oxidation state: in a salt it's usually smaller, and in an alloy it also counts how the atoms share the space.", "Our own script averages the atoms' charges, and gives any maximum of the density on a bond between two like atoms of a non-metal or metalloid to those atoms.", "The remaining notes are on the crystal's structure and ground state.", "The gap of a halide in r²SCAN+rVV10 is typically 25 to 35% too narrow, by our tests."], "structure": {"cell": {"a": 3.773, "c": 20.257}, "sites": [["Y", "3a", 0, 0, 0], ["H", "3a", 0, 0, 0.3343], ["Br", "3a", 0, 0, 0.762], ["Cl", "3a", 0, 0, 0.5813]], "relaxed_in": "r²SCAN+rVV10", "starting_structure": "a calculated one from the Alexandria database"}, "values": {"mean_charges_e": {"Y": 2.04, "H": -0.64, "Br": -0.67, "Cl": -0.73}, "mean_basin_volumes_Å3": {"Y": 13.6, "H": 7.4, "Br": 33.0, "Cl": 29.2}}, "ground_state": {"method": "r²SCAN+rVV10", "program": "our DFT code", "energy_above_hull_meV_per_atom": 2, "magnetic_order": "none"}, "run_times": {"this_property": ["Our DFT code, r²SCAN+rVV10 single point with Bader charges (4 atoms, 500 k-points): 11 s on 4 vCPUs (Intel Xeon)."]}}